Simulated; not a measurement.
{"material": "amorphous Ge₃₃Ti₂₇Si₂₄Ta₁₆ oxide", "nominal_atomic_percent": {"Ge": 10.71, "O": 67.53, "Si": 7.79, "Ta": 5.19, "Ti": 8.77}, "how_its_cells_were_made": "The learned potential PET-MAD-S 1.6 cooled 6 melts of about 100 atoms (starting temperature 3200 to 4400 K) at 71 to 96 K/ps, with its pressure corrected to DFT's, to 45% of their starting temperature, and then to 300 K in a few ps. VASP, in r²SCAN+rVV10 without spin, then relaxed each glass's atoms and volume at 0 K. Springs kept the hot anions from pairing. So fast a quench leaves more disorder than a real glass has, and the composition may really crystallise or unmix.", "cell": "Number 4 of 6. One cell's values scatter about the glass's.", "atoms_in_the_cell": {"Ge": 11, "O": 66, "Si": 8, "Ta": 4, "Ti": 9}, "structure": {"method": "A learned potential's quench, last relaxed in r²SCAN+rVV10 by our DFT code.", "cubic_cell_side_angstrom": 11.475, "positions_angstrom": {"Ge": [[6.3, 8.91, 1.13], [7.06, 7.06, 10.27], [9.09, 6.63, 7.84], [4.04, 10.2, 11.04], [2.71, 6.99, 6.14], [4.76, 5.88, 1.47], [5.16, 2.8, 0.76], [2.54, 1.61, 11.22], [2.58, 2.18, 3.64], [1.53, 9.44, 5.29], [8.33, 10.87, 2.15]], "O": [[7.78, 5.79, 11.21], [3.42, 2.62, 0.85], [7.91, 7.44, 8.8], [0.37, 8.11, 5.28], [5.81, 1.91, 10.89], [2.85, 9.16, 1.81], [7.36, 5.12, 2.33], [4.72, 2.36, 7.83], [9.7, 5.01, 1.32], [0.58, 9.06, 1.18], [6.86, 5.77, 5.01], [5.34, 4.53, 0.51], [3.42, 4.4, 8.82], [6.46, 3.53, 4.28], [7.14, 8.6, 11.1], [5.94, 0.2, 7.28], [5.79, 2.07, 2.23], [8.29, 0.23, 6.14], [6.18, 0.96, 4.7], [0.84, 6.48, 2.08], [3.44, 1.77, 9.71], [2.05, 3.68, 2.92], [9.79, 9.97, 1.91], [0.92, 2.0, 10.97], [7.2, 9.55, 2.48], [3.0, 8.5, 5.28], [7.91, 3.23, 0.45], [1.94, 2.44, 7.67], [1.7, 7.2, 7.57], [11.2, 4.6, 3.93], [5.2, 10.22, 0.84], [3.15, 6.28, 1.01], [9.74, 1.44, 10.59], [4.76, 10.86, 9.61], [1.67, 1.74, 5.04], [8.94, 4.06, 5.07], [1.63, 10.42, 6.74], [0.68, 0.03, 9.14], [10.49, 10.18, 10.81], [7.17, 2.49, 6.62], [10.55, 1.98, 4.74], [3.27, 8.67, 10.77], [5.67, 7.35, 1.53], [1.17, 10.36, 3.85], [4.2, 6.57, 6.9], [4.9, 5.35, 3.15], [5.44, 6.58, 9.78], [1.05, 7.47, 10.53], [9.77, 7.27, 3.38], [11.23, 9.28, 8.11], [9.21, 7.48, 6.33], [11.04, 0.41, 6.81], [7.37, 1.12, 9.29], [7.82, 0.24, 0.72], [8.63, 4.98, 7.52], [2.67, 0.77, 2.64], [9.98, 9.99, 4.83], [10.61, 6.54, 8.67], [0.35, 0.14, 1.15], [4.13, 2.52, 4.29], [11.31, 3.65, 6.38], [6.03, 4.77, 7.56], [8.67, 0.48, 3.45], [2.17, 5.81, 4.95], [2.76, 11.32, 0.14], [9.98, 7.73, 0.55]], "Si": [[10.5, 9.28, 0.65], [0.35, 10.75, 7.75], [10.44, 3.59, 4.99], [6.42, 5.05, 3.64], [5.63, 2.19, 3.83], [8.15, 4.75, 0.92], [6.86, 0.95, 6.19], [3.29, 2.84, 8.44]], "Ta": [[1.68, 10.71, 2.06], [7.4, 4.33, 6.25], [2.1, 7.82, 0.6], [5.52, 1.01, 8.97]], "Ti": [[4.73, 5.64, 8.36], [0.47, 7.71, 8.77], [9.64, 0.29, 4.99], [10.07, 8.2, 4.93], [11.23, 0.48, 10.75], [1.33, 5.23, 3.46], [10.43, 6.57, 1.87], [7.97, 1.59, 11.01], [0.64, 2.02, 6.46]]}}, "density": {"method": "The volume that VASP's r²SCAN+rVV10 gave after the learned potential's quench.", "known_error": "It was 4% from the measured density (root mean square) in 45 oxide glasses and dense films.", "g_per_cm3": 3.55}, "thermal_conductivity": {"method": "Calculated by the harmonic theory of Allen and Feldman, in r²SCAN+rVV10 without spin, by our plane-wave PAW DFT code. That relaxed the cell's atoms again at its volume, to 0.003 eV/Å, and found its force constants by perturbation theory, at 500 eV and Γ. They were interpolated to 4×4×4 wavevectors, with the long-ranged forces of the Born charges. A mode's diffusivity sums its couplings to the others by the heat flux, and we gave that sum's delta function a Gaussian's standard deviation of 1.2 meV, which is four spacings of the lower half of the modes. The modes have Bose–Einstein statistics, and the structure is frozen at every temperature. Anharmonicity, the long free paths of sound waves, any electrons' heat and a film's interfaces are left out.", "known_error": "It usually reads low, and it failed its check on films. For about 55 bulk oxide glasses at room temperature, it gave a median 0.8 of the measured value, and 0.65 to 1.1 for eight in ten. About a quarter of those were measured as diffusivities, which we multiplied by our own heat capacities. For 19 oxide and nitride films the median was 0.8 too, but that range was 0.5 to 1.6, and it predicted the changes between one laboratory's films no better than assuming none. In–Zn and In–Ga–Zn oxides read 0.45 to 0.75, and no oxide of Hf or Zr could be checked. Other temperatures are nearly unchecked, and the cold values can be much lower still, as Si₃N₄'s was at 100 K.", "at_300_k_w_per_m_k": 0.637, "along_x_y_and_z_at_300_k_w_per_m_k": [0.668, 0.621, 0.623], "by_temperature_w_per_m_k": {"100 K": 0.364, "150 K": 0.473, "200 K": 0.545, "250 K": 0.597, "300 K": 0.637, "400 K": 0.694, "500 K": 0.729, "600 K": 0.753}}, "dielectric_response": {"method": "Perturbation theory in r²SCAN+rVV10 by our DFT code, on a shifted 2×2×2 mesh, with the ions' part from the harmonic modes at Γ. One soft mode can dominate that part in a cell.", "known_error": "These weren't themselves checked against measurements. In 356 oxide cells both constants were a median 2% above those of a method in VASP, whose static constant erred by about 25% against measured oxides. That one was 1.6 to 1.8 times too high for five of nine films with much La or Zr, and only 0.4 to 0.6 of the four highest measured constants, those of Nb₂O₅, SrTa₂O₆, LaLuO₃ and a bismuth borate.", "electronic_dielectric_constant": 3.0, "static_dielectric_constant": 7.18, "mean_born_charges_e": {"Ge": 3.65, "O": -1.95, "Si": 3.58, "Ta": 5.47, "Ti": 4.21}}, "run_times": ["r²SCAN+rVV10 relaxation, perturbation theory with a field and Allen–Feldman sums in our DFT code (98 atoms): 412 s on 16 vCPUs (AMD EPYC)."]}